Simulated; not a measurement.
{"material": "amorphous Si₆₈B₃₂ at 2.397 g/cm³", "family": "covalent amorphous films", "design": {"base": "Si", "second": "B", "second_percent": 32, "third": null, "third_percent": 0, "fourth": null, "fourth_percent": 0, "packing": 102}, "nominal_atomic_percent": {"B": 32.0, "Si": 68.0}, "method": "One cell of this glass, which learned potentials quenched from the melt and DFT then relaxed. One cell's values scatter about the glass's. Springs hindered gas molecules from forming while it was hot, and where there is Si they also hinder any O from bonding to C or H. The density is an input. So fast a quench leaves far more dangling bonds than a real film has, and the composition may really crystallise or unmix. VASP then calculated the cells in r²SCAN+rVV10 at one k-point, without spin. A cell counts as relaxed if no force is over 0.15 eV/Å. A learned potential proposes how the ions follow a strain or a field, and directions in which it slides are pinned. That can leave one cell's modulus a fifth too high. The moduli are Voigt's averages, an upper bound. Neighbours are counted within 0.4 Å of the sum of their covalent radii but not across four-membered rings, and their means are over the atoms other than hydrogen. The mean bond length averages each kind of bond's median, and leaves out bonds to hydrogen. The formation energy is from the elements' crystals and molecules, whose runs had their own cutoff and k-meshes, with no correction. The electrons' responses are plain r²SCAN's. The spectrum is of independent electrons on a finer mesh, with the empty bands raised by HSE06's shift. The index is at 633 nm, from ε∞ in a finite field, with that spectrum's dispersion. A defect's absorption can pull a cell's index below √ε∞.", "check_against_measurements": {"summary": "Against measurements on deposited films, at their measured densities, this method's mean error, and its root-mean-square error in a change, were: Young's modulus 15% high and 31% (9 cases, and 4 with no value); index 31% high and 76% (10 cases, and 7 with no value); dielectric constant κ 4% low and 23% (13 cases, and 1 with no value). Over amorphous materials of all sorts, they were 1% high and 2% for 50 bond lengths, and 1% high and 13% for 53 coordination numbers. The index did no better than predicting no change. No formation energy or thermal conductivity was compared.", "properties": {"Young's modulus": {"bar": "missed, with an error in a change of 31%, against a bar of 22% and 143% for predicting no change", "least_change_taken_as_resolved": "37%"}, "dielectric constant κ": {"bar": "missed, with an error in a change of 23%, against a bar of 15% and 40% for predicting no change", "least_change_taken_as_resolved": "27%"}, "mean bond length": {"bar": "missed, with an error in a change of 2.7% among films, against a bar of 2% and 22% for predicting no change", "least_change_taken_as_resolved": "4%"}, "mean coordination number": {"bar": "missed, with an error in a change of 13% (15% among films), against a bar of 10% and 69% for predicting no change", "least_change_taken_as_resolved": "17%"}}, "failed": {"refractive index": "an error in a change of 76%, against a bar of 3.5% and 18% for predicting no change"}}, "atoms_in_the_cell": {"B": 32, "Si": 68}, "density_g_per_cm3": 2.397, "youngs_modulus_gpa": 125.047, "mean_coordination": 4.46, "mean_bond_length_angstrom": 2.135, "formation_energy_ev_per_atom": 0.333, "pressure_gpa": 0.782, "bulk_modulus_gpa": 91.025, "shear_modulus_gpa": 49.191, "failures": [], "structure_from_the_learned_potential": {"cubic_cell_side_angstrom": 11.604, "positions_angstrom": {"B": [[6.722, 1.603, 8.944], [9.183, 1.101, 10.091], [1.764, 5.833, 9.991], [7.81, 0.239, 9.201], [7.264, 9.413, 7.085], [11.339, 7.537, 8.57], [0.98, 7.458, 9.877], [5.637, 9.012, 7.557], [5.158, 11.174, 5.638], [2.236, 7.623, 7.134], [7.696, 0.962, 7.631], [7.448, 1.238, 10.497], [4.042, 4.763, 10.269], [0.553, 7.369, 7.046], [3.739, 11.37, 6.577], [8.237, 6.214, 2.563], [11.301, 5.991, 7.667], [9.894, 2.238, 8.905], [3.452, 6.55, 7.532], [8.482, 8.294, 7.054], [4.461, 9.796, 6.559], [2.671, 5.296, 11.296], [1.949, 9.869, 4.241], [9.027, 2.03, 7.32], [7.401, 2.714, 7.743], [8.952, 3.545, 8.148], [9.299, 0.67, 8.395], [6.04, 9.6, 5.932], [1.204, 8.418, 8.34], [3.548, 1.037, 7.757], [2.248, 0.031, 7.407], [9.243, 7.855, 5.481]], "Si": [[1.322, 3.805, 0.229], [9.625, 8.561, 8.673], [3.006, 8.729, 5.653], [2.756, 1.025, 2.014], [0.93, 4.568, 8.306], [5.954, 5.825, 5.757], [6.373, 1.171, 2.211], [6.427, 3.893, 4.329], [0.168, 7.282, 1.78], [6.991, 9.965, 9.041], [3.245, 4.757, 8.334], [10.473, 1.74, 1.548], [8.467, 2.861, 11.146], [2.316, 6.333, 1.391], [8.53, 4.415, 3.435], [3.237, 10.477, 2.813], [8.101, 6.482, 6.397], [11.28, 5.895, 9.782], [10.374, 3.933, 4.866], [1.095, 10.405, 8.503], [0.704, 1.373, 6.661], [4.775, 10.914, 10.716], [2.598, 0.16, 11.48], [0.24, 8.984, 3.483], [2.145, 11.575, 5.287], [9.789, 6.002, 1.311], [0.931, 8.495, 11.594], [5.974, 3.429, 6.509], [10.443, 10.684, 8.099], [6.251, 7.224, 11.219], [0.705, 10.659, 10.844], [7.894, 4.482, 9.6], [6.768, 11.572, 0.29], [11.181, 7.932, 5.421], [10.141, 1.702, 5.641], [10.57, 3.907, 0.404], [2.898, 7.561, 9.19], [4.128, 2.832, 10.666], [4.837, 1.129, 9.207], [4.905, 4.362, 2.591], [8.318, 2.551, 1.979], [3.77, 2.842, 6.939], [6.415, 9.089, 3.988], [8.997, 11.445, 4.585], [7.163, 11.359, 6.118], [8.418, 7.928, 3.662], [5.808, 5.583, 9.666], [9.161, 6.256, 10.665], [2.231, 2.415, 5.257], [8.169, 8.55, 10.655], [2.876, 5.317, 3.412], [5.389, 11.16, 3.615], [0.277, 2.401, 8.738], [4.029, 6.868, 4.678], [6.356, 6.163, 1.747], [3.249, 8.612, 1.235], [9.75, 4.962, 6.953], [5.37, 7.001, 7.822], [8.737, 10.213, 0.67], [9.584, 9.824, 2.885], [4.971, 7.735, 2.753], [4.561, 2.399, 1.373], [1.891, 2.072, 10.383], [4.363, 8.616, 10.784], [9.648, 9.747, 6.115], [0.966, 2.5, 2.197], [10.302, 0.137, 11.435], [1.041, 3.93, 4.019]]}}, "structure_relaxed_by_dft": {"cubic_cell_side_angstrom": 11.604, "positions_angstrom": {"B": [[6.74, 1.535, 8.882], [9.201, 1.081, 10.063], [1.763, 5.794, 9.995], [7.852, 0.187, 9.128], [7.224, 9.36, 7.001], [11.333, 7.525, 8.588], [0.981, 7.423, 9.905], [5.636, 9.04, 7.586], [5.14, 11.192, 5.649], [2.279, 7.644, 7.18], [7.714, 0.937, 7.573], [7.482, 1.183, 10.461], [4.098, 4.699, 10.267], [0.549, 7.422, 7.072], [3.723, 11.37, 6.609], [8.212, 6.249, 2.574], [11.308, 5.98, 7.669], [9.932, 2.214, 8.845], [3.459, 6.572, 7.624], [8.51, 8.337, 7.092], [4.438, 9.828, 6.609], [2.721, 5.271, 11.285], [1.95, 9.854, 4.254], [9.052, 2.001, 7.26], [7.437, 2.707, 7.721], [8.983, 3.513, 8.113], [9.334, 0.654, 8.351], [5.991, 9.63, 5.925], [1.22, 8.416, 8.38], [3.553, 1.1, 7.705], [2.197, 0.061, 7.368], [9.252, 7.871, 5.509]], "Si": [[1.302, 3.817, 0.254], [9.624, 8.541, 8.741], [3.024, 8.718, 5.651], [2.752, 1.06, 2.099], [0.966, 4.561, 8.277], [5.873, 5.842, 5.784], [6.339, 1.21, 2.21], [6.406, 3.851, 4.283], [0.132, 7.24, 1.781], [6.946, 9.935, 9.068], [3.288, 4.747, 8.345], [10.459, 1.735, 1.568], [8.484, 2.86, 11.137], [2.296, 6.303, 1.365], [8.508, 4.441, 3.422], [3.24, 10.489, 2.831], [8.035, 6.526, 6.417], [11.275, 5.834, 9.758], [10.319, 3.939, 4.853], [1.126, 10.419, 8.534], [0.737, 1.465, 6.609], [4.756, 10.927, 10.746], [2.605, 0.16, 11.563], [0.266, 8.949, 3.487], [2.077, 11.571, 5.288], [9.724, 6.054, 1.286], [0.934, 8.46, 0.024], [5.983, 3.464, 6.488], [10.479, 10.653, 8.145], [6.255, 7.202, 11.242], [0.741, 10.647, 10.87], [7.858, 4.409, 9.537], [6.766, 11.575, 0.315], [11.194, 7.922, 5.44], [10.167, 1.686, 5.587], [10.549, 3.928, 0.404], [2.897, 7.573, 9.266], [4.136, 2.779, 10.635], [4.865, 1.1, 9.159], [4.879, 4.391, 2.548], [8.283, 2.581, 1.939], [3.75, 2.902, 6.885], [6.41, 9.128, 3.953], [9.042, 11.423, 4.554], [7.173, 11.393, 6.034], [8.414, 7.948, 3.695], [5.826, 5.565, 9.69], [9.134, 6.202, 10.6], [2.302, 2.402, 5.126], [8.135, 8.545, 10.675], [2.849, 5.32, 3.418], [5.386, 11.19, 3.596], [0.318, 2.398, 8.738], [4.018, 6.869, 4.648], [6.337, 6.184, 1.752], [3.256, 8.631, 1.287], [9.728, 4.993, 6.944], [5.398, 7.022, 7.885], [8.749, 10.198, 0.683], [9.624, 9.78, 2.864], [4.96, 7.754, 2.761], [4.525, 2.419, 1.36], [1.871, 2.055, 10.445], [4.369, 8.62, 10.853], [9.688, 9.771, 6.132], [0.928, 2.505, 2.249], [10.322, 0.128, 11.444], [0.992, 3.959, 4.049]]}}, "run_times": ["melt and quenches on learned NEPs in LAMMPS, and an anneal on PET-MAD-S 1.6, 6 runs (100 atoms): 1,942 to 2,372 s each on 4 vCPUs (Intel Xeon).", "r²SCAN+rVV10 relaxation in VASP, 6 runs (100 atoms): 393 to 1,032 s each on 16 vCPUs (AMD EPYC).", "r²SCAN response to a field in VASP, with no result, 2 runs: 47 to 62 s each on 16 vCPUs (AMD EPYC).", "r²SCAN+rVV10 elastic constants in VASP, 6 runs (100 atoms): 418 to 1,713 s each on 16 vCPUs (AMD EPYC, Intel Xeon).", "HSE06 levels in VASP, 4 runs (100 atoms): 82 to 157 s each on 16 vCPUs (AMD EPYC).", "r²SCAN optical spectrum in VASP, 4 runs (100 atoms): 173 to 409 s each on 16 vCPUs (AMD EPYC, Intel Xeon).", "r²SCAN response to a field in VASP, 2 runs (100 atoms): 2,022 to 2,172 s each on 16 vCPUs (AMD EPYC).", "r²SCAN+rVV10 force constants in VASP, 2 runs (100 atoms): 329 to 524 s each on 16 vCPUs (AMD EPYC, Intel Xeon)."]}